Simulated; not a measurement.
{"reaction": "[Fe(H₂O)₆]³⁺ + S₂O₃²⁻ ⇌ [Fe(S₂O₃)(H₂O)₅]⁺ + H₂O", "what": "Binding of S₂O₃²⁻, to give Fe(III) with 1 × thiosulfate, at a net charge of +1", "ligand": {"name": "thiosulfate", "as_a_neutral_molecule": "H₂S₂O₃", "SMILES_without_its_movable_protons,_and_with_its_donors_numbered": "[S-:1]S([O-:2])(=[O:3])=[O:4]"}, "about": "An equilibrium in water at 25 °C and infinite dilution, of the sort that decides what wet etches, cleans and polishes dissolve and keep in solution. A complex here has one central atom, and is given in its lowest form found, with whatever number of bound waters that has. Ions and ligands are crossed to fill series, so many of these species would really precipitate, polymerise or react further, or form too slowly to be seen, and none of that is considered.", "series": ["Binding of S₂O₃²⁻, to give M(III) with 1 × thiosulfate, at a net charge of +1", "Binding of L, with a charge of −2, to give Fe(III) with 1 × L, at a net charge of +1", "Binding of S₂O₃²⁻, to give Fe(III) with n × thiosulfate, at a net charge of +3 − 2n"], "method": {"solvent": "There are two models of the water, both inside a continuum. The fuller one gives each solute 12 explicit outer waters, beyond any that are bound to its centre. The other has no outer waters. The continuum has no hydrogen bonds, and hydrates small or highly charged ions too weakly, so without outer waters a reaction that neutralises charge is often too favourable by many powers of ten.", "structures": "The learned potential OrbMol-v2, with a cheap continuum and corrections from DFT, searched the number of bound waters, the donors, the protons' places, the shape and the conformation. The lowest forms were then relaxed in B3LYP-D4 by PySCF, in C-PCM water with SMD's radii, with def2-SVP on H to F, def2-TZVP on heavier atoms (less the main groups' f functions), and diffuse functions on N, chalcogens and halogens. They were ranked by their free energy in ωB97M-V, the main method, less 8 kJ/mol for each bound water, which is our estimate of its gain from outer waters. The lowest was given outer waters, as were any close second and any likely form with one or two more bound waters, which may last only among outer ones. The lowest of those was then taken, by that method and the potential's vibrations, or by DFT's own where those were in doubt. It's used in every method. The model with no outer waters uses the form from which that cluster was begun, which needn't be its own lowest. Except under its clusters, a species is described below as it is with no outer waters.", "outer_waters": "The learned potential searched about 250 arrangements of the outer waters on that form, and B3LYP-D4 relaxed the whole of the likeliest cluster in which the solute keeps its protons and ligands. Its vibrations are from one-sided differences of DFT's forces, less the potential's estimate of their anharmonic error. A solute X has the chemical potential of X(H₂O)₁₂, less that of (H₂O)₁₂ at a twelfth of the liquid's concentration. One minimum so stands for the liquid's many arrangements. Bound waters may come off as it relaxes, which leaves more than 12 outer ones, and those further ones are subtracted at water's own chemical potential. The solute's conformation isn't searched again among the waters, so it may keep an inner hydrogen bond that they would really open. A free ligand, or an ion with only water's ligands, usually has the mean of two or three independent searches. Any CCSD(T) value with outer waters is ωB97M-V's, plus what CCSD(T) changes in the reaction without them, in which each proton is for this counted as H₃O⁺ less H₂O. There is none if a species has another form among the waters.", "free_energies": "All methods share the terms for nuclear motion: a rigid rotor with B3LYP-D4's unscaled harmonic vibrations, from differences of its forces, with Grimme's free-rotor entropy for modes under about 100 cm⁻¹. Small imaginary wavenumbers, which waters' nearly free turns often give, count as real. The terms include the spin's multiplicity and the symmetry number, which for a complex and its clusters is that of its donors on the nearest ideal polyhedron, halved if it's chiral and its ligand isn't. A linear complex has the whole molecule's, if that is larger. Other forms, conformers and orbital degeneracy aren't counted. Solutes are at 1 mol/L, and water is the pure liquid.", "stand_ins": "So it searched again, with a closed-shell element standing in for the centre, for the forms of [Fe(S₂O₃)(H₂O)₅]⁺. DFT relaxed both results with the real element, and the second was taken if it was clearly lower or a new form.", "energies": "Final energies are single points by PySCF, in the def2-TZVPD basis with density fitting, in SMD's continuum of water at 25 °C, with SMD18's radii for Br and I and at least 2 Å for each metal. Elements past Kr have def2's scalar-relativistic core potentials, and there is no other relativity, no spin–orbit coupling and no counterpoise correction. The second continuum is C-PCM, with 1.2 times the van der Waals radii (1.32 Å for H, and at least 2.4 Å for metals) and no surface tensions. The values in a vacuum are on the same structures. There most ions with two or more negative charges don't bind their last electrons, which only the basis holds in. Open shells are unrestricted. Several fillings of the centre's open shell were tried where its levels lie close.", "water": "With outer waters, a water molecule's chemical potential is the step from (H₂O)₁₂ to (H₂O)₁₃, by the means of about 16 searches of each. Without them, it's that of one molecule in the continuum, at 55.34 mol/L.", "properties": "Charges, spins and Wiberg's bond orders are of ωB97M-V's orbitals in SMD, in intrinsic atomic orbitals that are built on the free atoms' Hartree–Fock orbitals. The frontier levels are that calculation's too, where the lowest empty one is often a diffuse state, and the dipole is about the centre of mass.", "tests": "Of 464 species that were searched again with twice the starts, 13 came out over 14 kJ/mol lower with outer waters, which is 2.5 powers of ten in a constant, and 13 as much higher. The largest fall was 25 kJ/mol. Of 925 searches of outer waters on ions that had several, 1 ended over 25 kJ/mol above their middle one, or the lower of two. Such a stray is left out, but wouldn't be noticed in a complex with a ligand, which nearly always has only one. In 189 reactions with no outer waters, ωB97M-V/def2-QZVPPD was 2.9 kJ/mol from the main method on average (4.2% of their free energies' mean size). In 189 reactions with no outer waters, ωB97M-V by Psi4 was 0.9 kJ/mol from the main method on average (1.3% of their free energies' mean size).", "runs": "The runs below include those on rival forms, whose warnings needn't apply to the forms that are used."}, "results": [{"model": "with 12 outer waters", "equation": "[Fe(H₂O)₆]³⁺ + S₂O₃²⁻ ⇌ [Fe(S₂O₃)(H₂O)₅]⁺ + H₂O", "known_error": "Against 553 binding constants that were measured, or follow from measured constants, ωB97M-V's values with 12 outer waters were 2.5 powers of ten off on average (50% of their mean size), with a mean error of +1.8. The other methods' average misses were: PBE0-D3(BJ) 3.3, r²SCAN-D4 2.9, CCSD(T) 2.5 (on 131). Between like-charged cases that differ only in the ion or the ligand, the 2741 changes were off by 67% of their measured mean size, and 92% of the 1754 of a power of ten or more had the right sign. Within one oxidation state, the 2708 changes were off by 67% of their measured mean size, and 92% of the 1736 of a power of ten or more had the right sign. The check of ωB97M-V, whose marks were 2 powers of ten, 50% and 85%, was missed. For the 270 with a ligand that we class, like this one, as binding by one donor, the mean error was +0.3, with a standard deviation of 1.9. For the 22 with this case's charges, the mean error was +1.6, with a standard deviation of 1.7. For the 19 with this ion, the mean error was +2.4, with a standard deviation of 4.2. For the 2 with this ligand, the mean error was +0.8.", "scatter": "Independent searches of one solute's outer waters scatter by about 6 kJ/mol, which here is a standard deviation of about 1.3 in the value.", "log₁₀ K of binding": {"ωB97M-V": 2.1, "PBE0-D3(BJ)": 5.5, "r²SCAN-D4": 6.5}, "agreement": "The 3 methods agree in sign, and span 4.4, or 210% of ωB97M-V's value. They share the structures and the model of the water, whose errors aren't in that spread."}, {"model": "with no outer waters", "equation": "[Fe(H₂O)₆]³⁺ + S₂O₃²⁻ ⇌ [Fe(S₂O₃)(H₂O)₅]⁺ + H₂O", "known_error": "Against 553 binding constants that were measured, or follow from measured constants, ωB97M-V's values with no outer waters were 9.3 powers of ten off on average (185% of their mean size), with a mean error of +9.3. The other methods' average misses were: PBE0-D3(BJ) 10.0, r²SCAN-D4 10.1, LC-ωPBE-D3(BJ) 10.4, CCSD(T) 9.1 (on 188). Between like-charged cases that differ only in the ion or the ligand, the 2741 changes were off by 121% of their measured mean size, and 93% of the 1754 of a power of ten or more had the right sign. Within one oxidation state, the 2708 changes were off by 120% of their measured mean size, and 93% of the 1736 of a power of ten or more had the right sign. The check of ωB97M-V, whose marks were 2 powers of ten, 50% and 85%, was missed. For the 270 with a ligand that we class, like this one, as binding by one donor, the mean error was +6.9, with a standard deviation of 5.1. For the 22 with this case's charges, the mean error was +14.4, with a standard deviation of 6.3. For the 19 with this ion, the mean error was +18.2, with a standard deviation of 9.7. For the 2 with this ligand, the mean error was +6.5.", "log₁₀ K of binding": {"ωB97M-V": 18.4, "PBE0-D3(BJ)": 22.7, "r²SCAN-D4": 24.6, "LC-ωPBE-D3(BJ)": 20.5}, "agreement": "The 4 methods agree in sign, and span 6.2, or 34% of ωB97M-V's value. They share the structures and the model of the water, whose errors aren't in that spread.", "in_another_continuum": {"ωB97M-V in C-PCM": 26.8}}], "free_energy's_parts_kJ_per_mol": {"ωB97M-V energy in a vacuum": -2458.2, "ωB97M-V SMD solvation": 2330.6, "B3LYP-D4 nuclear motion, with spin and symmetry": 22.5, "total with no outer waters": -105.1, "ωB97M-V change to the model with outer waters": 93.0, "total with 12 outer waters": -12.0}, "species": [{"species": "[Fe(H₂O)₆]³⁺", "spin": "sextet", "spins_tried": ["sextet"], "ωB97M-V_⟨S²⟩": 8.754, "coordination_number": 6, "shape": "octahedral", "bonds_to_the_centre": [{"donor": "H₂O", "B3LYP-D4_lengths_Å": [2.031, 2.032, 2.033, 2.034, 2.035, 2.036], "ωB97M-V_bond_orders": [0.27, 0.26, 0.27, 0.27, 0.27, 0.27]}], "ωB97M-V_charges_e": {"Fe": 2.03, "H₂O, on average": 0.16}, "ωB97M-V_spin_on_the_centre": 4.42, "most_positive_proton": {"on": "O", "ωB97M-V_charge_e": 0.46, "B3LYP-D4_bond_length_Å": 0.974}, "ωB97M-V_levels_eV": {"highest filled": -12.939, "lowest empty": -2.692}, "ωB97M-V_dipole_D": 3.85, "ωB97M-V_SMD_solvation_energy_kJ_per_mol": -1959.8, "B3LYP-D4_zero_point_energy_kJ_per_mol": 389.2, "symmetry_number": 24, "searched": {"relaxations by the learned potential": 264, "constitutions ranked by DFT": 7, "forms that DFT began to relax": 4}, "its_clusters_with_outer_waters": [{"hydrogen_bonds_given_to_the_outer_waters": 12, "hydrogen_bonds_taken_from_them": 2, "ωB97M-V_charge_on_them_e": 1.03, "B3LYP-D4_bonds_to_the_centre_Å": {"H₂O": [2.023, 2.024, 2.038, 2.044, 2.055, 2.057]}, "ωB97M-V_chemical_potential_less_that_with_no_outer_waters_kJ_per_mol": -102.1}, {"hydrogen_bonds_given_to_the_outer_waters": 12, "hydrogen_bonds_taken_from_them": 1, "ωB97M-V_charge_on_them_e": 1.04, "B3LYP-D4_bonds_to_the_centre_Å": {"H₂O": [2.01, 2.022, 2.025, 2.03, 2.066, 2.083]}, "ωB97M-V_chemical_potential_less_that_with_no_outer_waters_kJ_per_mol": -101.3}, {"hydrogen_bonds_given_to_the_outer_waters": 12, "hydrogen_bonds_taken_from_them": 1, "ωB97M-V_charge_on_them_e": 1.06, "B3LYP-D4_bonds_to_the_centre_Å": {"H₂O": [2.021, 2.022, 2.025, 2.046, 2.066, 2.074]}, "ωB97M-V_chemical_potential_less_that_with_no_outer_waters_kJ_per_mol": -102.6}]}, {"species": "S₂O₃²⁻", "spin": "singlet", "ωB97M-V_most_negative_donor's_charge_e": -1.11, "ωB97M-V_levels_eV": {"highest filled": -7.742, "lowest empty": 0.965}, "ωB97M-V_dipole_D": 1.03, "ωB97M-V_SMD_solvation_energy_kJ_per_mol": -891.0, "B3LYP-D4_zero_point_energy_kJ_per_mol": 34.1, "symmetry_number": 3, "searched": {"relaxations by the learned potential": 176, "constitutions ranked by DFT": 1, "forms that DFT began to relax": 2}, "its_clusters_with_outer_waters": [{"hydrogen_bonds_given_to_the_outer_waters": 0, "hydrogen_bonds_taken_from_them": 8, "ωB97M-V_charge_on_them_e": -0.5, "ωB97M-V_chemical_potential_less_that_with_no_outer_waters_kJ_per_mol": -19.9}, {"hydrogen_bonds_given_to_the_outer_waters": 0, "hydrogen_bonds_taken_from_them": 8, "ωB97M-V_charge_on_them_e": -0.51, "ωB97M-V_chemical_potential_less_that_with_no_outer_waters_kJ_per_mol": -18.9}, {"hydrogen_bonds_given_to_the_outer_waters": 0, "hydrogen_bonds_taken_from_them": 8, "ωB97M-V_charge_on_them_e": -0.51, "ωB97M-V_chemical_potential_less_that_with_no_outer_waters_kJ_per_mol": -23.4}]}, {"species": "[Fe(S₂O₃)(H₂O)₅]⁺", "spin": "sextet", "spins_tried": ["sextet"], "ωB97M-V_⟨S²⟩": 8.759, "coordination_number": 6, "shape": "octahedral", "opposite_each_other": ["H₂O and H₂O", "H₂O and H₂O", "H₂O and S of S₂O₃"], "bonds_to_the_centre": [{"donor": "S of S₂O₃", "B3LYP-D4_lengths_Å": [2.325], "ωB97M-V_bond_orders": [0.74]}, {"donor": "H₂O", "B3LYP-D4_lengths_Å": [2.076, 2.077, 2.105, 2.106, 2.146], "ωB97M-V_bond_orders": [0.24, 0.24, 0.21, 0.21, 0.16]}], "ωB97M-V_charges_e": {"Fe": 1.81, "S₂O₃": -1.32, "H₂O, on average": 0.1}, "ωB97M-V_spin_on_the_centre": 4.26, "most_positive_proton": {"on": "O", "ωB97M-V_charge_e": 0.449, "B3LYP-D4_bond_length_Å": 0.973}, "ωB97M-V_levels_eV": {"highest filled": -9.613, "lowest empty": -2.274}, "ωB97M-V_dipole_D": 32.1, "ωB97M-V_SMD_solvation_energy_kJ_per_mol": -489.4, "B3LYP-D4_zero_point_energy_kJ_per_mol": 368.5, "symmetry_number": 4, "searched": {"relaxations by the learned potential": 660, "constitutions ranked by DFT": 81, "forms that DFT began to relax": 21}, "B3LYP-D4_harmonic_wavenumbers_cm⁻¹": "46 74 83 94 108 127 144 146 151 158 162 167 184 202 226 230 283 289 298 344 356 359 361 381 392 399 407 445 459 503 516 597 602 624 637 643 661 833 860 995 1133 1208 1576 1583 1589 1591 1593 3319 3335 3722 3724 3738 3766 3768 3798 3800 3814", "B3LYP-D4_atoms_Å": "Fe 0.000 0.000 0.000; S 1.425 -1.811 0.308; S 1.249 -2.260 2.381; O 2.137 -3.384 2.607; O 1.657 -1.036 3.085; O -0.171 -2.577 2.587; O 0.730 1.028 1.650; O -1.332 1.674 -0.169; O -0.792 -0.735 -1.808; O 1.329 1.023 -1.271; O -1.566 -0.869 1.050; H -2.116 1.545 -0.728; H -1.516 -1.377 -1.716; H -1.255 -1.534 1.717; H 1.102 0.420 2.342; H 0.923 1.669 -1.875; H -0.930 2.510 -0.462; H -2.157 -0.252 1.515; H -1.103 -0.067 -2.444; H 2.061 1.489 -0.831; H 0.099 1.617 2.097", "its_clusters_with_outer_waters": [{"hydrogen_bonds_given_to_the_outer_waters": 7, "hydrogen_bonds_taken_from_them": 4, "ωB97M-V_charge_on_them_e": 0.5, "B3LYP-D4_bonds_to_the_centre_Å": {"S of S₂O₃": [2.378], "H₂O": [2.05, 2.062, 2.074, 2.096, 2.118]}, "ωB97M-V_chemical_potential_less_that_with_no_outer_waters_kJ_per_mol": -38.7}], "the_first_cluster's_B3LYP-D4_atoms_Å": "Fe 0.000 0.000 0.000; S 1.391 -1.767 0.771; S 1.186 -1.737 2.863; O 2.009 -2.827 3.360; O 1.637 -0.411 3.318; O -0.255 -1.932 3.136; O 0.549 1.278 1.539; O -1.261 1.497 -0.651; O -0.448 -1.094 -1.675; O 1.547 0.914 -1.122; O -1.617 -0.742 1.108; H -2.200 1.296 -0.897; H -0.916 -1.988 -1.599; H -1.285 -1.281 1.867; H 0.981 0.816 2.300; H 1.295 1.786 -1.467; H -1.154 2.462 -0.431; H -2.218 -0.043 1.520; H -0.952 -0.606 -2.387; H 1.840 0.367 -1.904; H -0.190 1.855 1.909; O -0.780 4.070 -0.022; H -0.954 4.752 -0.687; H 0.203 4.043 0.094; O 2.078 -0.899 -2.996; H 2.034 -0.653 -3.933; H 1.194 -1.257 -2.781; O -1.820 -3.322 -1.710; H -2.055 -3.239 -2.666; H -2.610 -2.980 -1.236; O -3.715 -1.827 -0.335; H -3.000 -1.557 0.285; H -4.442 -2.146 0.221; O -3.672 0.649 -1.511; H -3.858 -0.225 -1.087; H -4.500 1.150 -1.494; O -1.751 0.041 4.610; H -1.173 -0.621 4.182; H -2.388 0.288 3.910; O -0.594 2.519 5.029; H -0.971 1.606 4.960; H -1.049 2.926 5.781; O -3.165 0.980 2.315; H -2.643 1.822 2.305; H -4.041 1.177 1.951; O 1.839 3.608 0.606; H 2.465 3.446 -0.116; H 1.577 2.716 0.919; O -2.332 -2.696 -4.352; H -2.300 -1.726 -4.188; H -3.225 -2.869 -4.686; O -2.020 -0.049 -3.562; H -2.722 0.307 -2.967; H -1.738 0.687 -4.126; O -1.314 2.876 2.457; H -1.209 3.687 1.928; H -1.065 3.038 3.400"}], "run_times": ["a search by a learned potential (OrbMol-v2, with a cheap continuum), with single points by B3LYP-D4 in C-PCM water in PySCF, 3 runs (3 to 22 atoms): 18 to 140 s each on 8 vCPUs (AMD EPYC, Intel Xeon).", "relaxation of the likeliest forms by B3LYP-D4 in C-PCM water, in PySCF, 2 runs (18 to 22 atoms): 554 to 1,087 s each on 8 vCPUs (AMD EPYC).", "a search by a learned potential (OrbMol-v2, with a cheap continuum), with single points and forces by B3LYP-D4 in C-PCM water in PySCF (22 atoms): 166 s on 8 vCPUs (AMD EPYC).", "relaxation of the likeliest forms by B3LYP-D4 in C-PCM water, in PySCF, 2 runs (3 to 5 atoms): 17 to 62 s each on 4 vCPUs (AMD EPYC, Intel Xeon).", "vibrations by B3LYP-D4 in C-PCM water, in PySCF, 2 runs (3 to 5 atoms): 5 to 86 s each on 4 vCPUs (AMD EPYC, Intel Xeon).", "def2-TZVPD single points in PySCF, in four functionals in SMD water, and in ωB97M-V also in C-PCM and a vacuum, 10 runs (3 to 22 atoms): 11 to 1,983 s each on 4 vCPUs (AMD EPYC, Intel Xeon).", "vibrations by B3LYP-D4 in C-PCM water, in PySCF, 2 runs (19 to 21 atoms): 302 to 848 s each on 16 vCPUs (AMD EPYC).", "a search of outer waters by a learned potential (OrbMol-v2, with a cheap continuum), 7 runs (41 to 57 atoms): 370 to 1,184 s each on 32 vCPUs (AMD EPYC, Intel Xeon).", "relaxation with outer waters by B3LYP-D4 in C-PCM water, in PySCF, 6 runs (41 to 55 atoms): 394 to 1,444 s each on 16 vCPUs (AMD EPYC, Intel Xeon).", "vibrations with outer waters by B3LYP-D4 in C-PCM water, in PySCF, 17 runs (41 to 57 atoms): 1,477 to 3,607 s each on 32 vCPUs (AMD EPYC, Intel Xeon).", "def2-TZVPD single points in PySCF, in three functionals in SMD water, 6 runs (41 to 55 atoms): 516 to 1,897 s each on 16 vCPUs (AMD EPYC).", "a search by a learned potential (OrbMol-v2, with a cheap continuum), with single points and forces by B3LYP-D4 in C-PCM water in PySCF, 2 runs (21 to 24 atoms): 1,276 to 2,827 s each on 16 vCPUs (AMD EPYC).", "relaxation of the likeliest forms by B3LYP-D4 in C-PCM water, in PySCF, 2 runs (21 atoms): 1,409 to 1,976 s each on 16 vCPUs (AMD EPYC).", "a search by a learned potential (OrbMol-v2, with a cheap continuum and a closed-shell stand-in for the centre), with single points and forces by B3LYP-D4 in C-PCM water in PySCF (21 atoms): 811 s on 16 vCPUs (Intel Xeon).", "relaxation with outer waters by B3LYP-D4 in C-PCM water, in PySCF (57 atoms): 1,704 s on 32 vCPUs (AMD EPYC).", "def2-TZVPD single points in PySCF, in three functionals in SMD water (57 atoms): 1,876 s on 32 vCPUs (AMD EPYC)."]}